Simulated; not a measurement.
{"formula": "HfPdAs2", "space_group": "P4/nmm", "property": "optical response and colour of a metal", "method": {"name": "r²SCAN", "program": "dft", "known_error": "In our tests on 21 metals, its reflectance near 633 nm missed the measured one by 4 percentage points in the median, but by 19 to 28 in copper, TiN and AuAl₂, and in an earlier test by 38 in VN."}, "notes": ["The spectrum is that of independent particles, without local fields or spin–orbit coupling. The free electrons' damping isn't calculated, but taken as 0.1 eV. The transitions between bands are smeared by 0.1 eV, and their lifetimes, which would smooth peaks and dips, are left out.", "A reflectance is a flat surface's at normal incidence, and the colour is that of its mirror reflection in daylight. They and ε are means over polarisations. The film is free-standing and has that mean ε, and the sunlight is AM1.5G. The sphere is far smaller than the wavelength, and a value for a range is a mean over photon energy.", "The lowest plasmon is taken as the first energy at which ε₁ rises through zero with an ε₂ under 2, or under 5 if that zero is sharp. The strongest peak of energy loss can lie far higher. Over 8 eV ε₁ often grazes zero, so the plasmon can be many eV wide, and another zero could have counted. Its energy hasn't been tested against measurement."], "structure": {"origin_choice": 2, "cell": {"a": 3.875, "c": 9.24}, "sites": [["Hf", "2c", 0.25, 0.25, 0.2719], ["Pd", "2a", 0.75, 0.25, 0], ["As", "2b", 0.75, 0.25, 0.5], ["As", "2c", 0.25, 0.25, 0.8119]], "relaxed_in": "r²SCAN", "starting_structure": "a calculated one from the Alexandria database"}, "values": {"unscreened_plasma_energy_of_free_electrons_eV": 5.13, "least_unscreened_plasma_energy_over_polarisations_eV": 3.51, "polarisation_of_plasmon_and_onset": "across c", "lowest_plasmon_eV": 18.48, "interband_onset_eV": null, "reflectance_percent": {"450 nm": 52, "550 nm": 53, "633 nm": 62, "650 nm": 64}, "permittivity_at_633_nm": {"ε1": -7.0, "ε2": 20}, "interband_ε2": {"0.5 eV": 67, "0.75 eV": 29, "1 eV": 34, "1.25 eV": 37, "1.5 eV": 33, "2 eV": 19, "3 eV": 17, "5 eV": 8.0}, "plasmonic_quality_−ε1/ε2_at_633_nm": 0.35, "colour_CIELAB": {"L*": 79, "a*": 4, "b*": 2, "C*": 5}, "sunlight_absorbed_by_an_opaque_piece_percent": 37, "daylight_through_a_10_nm_film_percent": 24, "width_of_hyperbolic_range_eV": 0.0, "absorption_of_a_small_sphere_in_water_um2_per_um3": {"400 to 700 nm": 14, "700 to 1350 nm": 3.7}, "mean_interband_ε2_from_800_to_2500_nm": 37}, "ground_state": {"method": "r²SCAN", "program": "dft", "energy_above_hull_meV_per_atom": 96, "magnetic_order": "none"}, "notes_on_the_results": {"notes": ["The free electrons' plasma energy is 5.13 eV (5.8 across c and 3.5 along c). The plasmon is given for light polarised across c, where the crystal conducts best. That polarisation's ε₁ first rises through zero at 5.51 eV, but with an ε₂ of 7.1 that is too damped to count as a plasmon. The lowest zero that is sharp, or has little loss, is the plasmon at 18.48 eV.", "Up to 8 eV, the mean ε₂ of the transitions between bands has a local peak of 38 at 1.2 eV. For light polarised across c, the ε₂ of the transitions between bands is already over 1 at 0.3 eV, the lowest energy that is looked at, so no onset is given. A clear window, in which it stays under 1 just above the plasmon, is looked for only where the plasmon lies under 5 eV.", "The absorption of a small sphere of it in water has no strong, clear peak between 0.5 and 5 eV, but rises to 60 μm² per μm³ by 5 eV. The sphere's plasmon needs ε₁ near −3.5 and a small ε₂.", "From 5.52 eV to 6.91 eV, ε₁ is negative for one polarisation and positive for another, and that is the widest of several such stretches. But to count as hyperbolic it has to be larger in size than ε₂ in both, and no such range is 0.05 eV wide. Within that stretch it comes nearest at 6.68 eV, where ε is 0.94 + 8.2i across c and −2.0 + 7.2i along c."]}, "run_times": {"this_property": ["r²SCAN single point with independent-particle optics (8 atoms, 432 k-points, 138 bands, k·p interpolation between the k-points): 2.2 min on 4 vCPUs (Intel Xeon)."]}}